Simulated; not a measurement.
{"formula": "LiSbO3", "space_group": "Pnna", "property": "phonon spectrum", "method": {"name": "harmonic phonons by finite displacements in r²SCAN", "program": "The DFT code for the forces and phonopy 4.13 for the interpolation, with our own scripts for the force constants and sums", "known_error": "In our tests of r²SCAN on insulators without moments, the highest optical frequency at Γ, without any longitudinal shift, was typically 1.3% from the measured one (91 crystals) and the entropy at 298 K 1.2% (62), with nine in ten within about 6 and 4%, but one soft polar mode was 30% too low."}, "notes": ["The force constants are from frozen waves at 8 distinct wavevectors, on a superlattice that is at least 9 Å across.", "The LO–TO splitting is from Born charges and ε∞ found by perturbation theory with r²SCAN.", "The optical frequencies at Γ are without the shift of the longitudinal modes.", "On a superlattice under 10 Å across the displacements may be off by 5% or more, since it has few of the long waves on which they rest.", "The sums over the modes are given whether or not the crystal survives to each temperature, and leave out anharmonicity and thermal expansion.", "An instability between the calculated wavevectors could be missed, as could a weak one to a uniform strain.", "The Debye temperature is that of a Debye spectrum with the same mean frequency, and can lie far from the usual one, which rests on the sound waves.", "The dispersion's lines are in the reciprocal axes of the conventional cell, and run from Γ up to the wave that doubles the primitive cell. A point with * is interpolated, which is least sure for the lowest branches, and can make a real mode imaginary. At ζ = 0 the longitudinal modes have their shift for that direction. On a superlattice under 10 Å across, a low mode with * can be off by half or more, as one was in our test of HfVGe.", "Wavevectors q are in the reciprocal axes of the conventional cell.", "The values leave out spin–orbit coupling.", "The remaining notes are on the crystal's structure and ground state.", "The gap in r²SCAN is typically 20 to 30% too narrow, by our tests."], "values": {"has_imaginary_modes": false, "highest_frequency_cm-1": 792, "optical_frequencies_at_gamma_cm-1": [85, 98, 154, 158, 168, 181, 192, 199, 199, 229, 230, 234, 243, 255, 261, 263, 274, 276, 282, 292, 301, 304, 311, 323, 329, 359, 365, 369, 394, 394, 404, 434, 438, 456, 471, 491, 519, 528, 529, 531, 541, 554, 566, 585, 588, 606, 612, 624, 654, 655, 675, 676, 677, 699, 706, 731, 783], "highest_longitudinal_frequency_at_gamma_cm-1": 792, "frequencies_at_zone_boundary_cm-1": {"q = (0, 0, 1/2)": [69, 69, 73, 73, 120, 120, 162, 162, 184, 184, 194, 194, 233, 233, 235, 235, 252, 252, 274, 274, 297, 297, 299, 299, 308, 308, 341, 341, 366, 366, 389, 389, 402, 402, 447, 447, 454, 454, 515, 515, 525, 525, 548, 548, 573, 573, 596, 596, 599, 599, 666, 666, 668, 668, 674, 674, 704, 704, 788, 788], "q = (0, 1/2, 1/2)": [80, 80, 89, 89, 148, 148, 166, 166, 190, 190, 211, 211, 221, 221, 229, 229, 262, 262, 269, 269, 276, 276, 304, 304, 322, 322, 339, 339, 345, 345, 369, 369, 437, 437, 444, 444, 456, 456, 473, 473, 528, 528, 537, 537, 558, 558, 572, 572, 615, 615, 655, 655, 664, 664, 699, 699, 723, 723, 768, 768], "q = (1/2, 0, 0)": [81, 81, 108, 108, 154, 154, 166, 166, 182, 182, 190, 190, 216, 216, 248, 248, 250, 250, 255, 255, 270, 270, 283, 283, 317, 317, 353, 353, 359, 359, 373, 373, 397, 397, 434, 434, 482, 482, 492, 492, 521, 521, 544, 544, 574, 574, 601, 601, 612, 612, 661, 661, 682, 682, 688, 688, 716, 716, 752, 752], "q = (0, 1/2, 0)": [87, 87, 113, 113, 118, 118, 164, 164, 198, 198, 200, 200, 220, 220, 243, 243, 253, 253, 257, 257, 296, 296, 303, 303, 314, 314, 339, 339, 348, 348, 366, 366, 433, 433, 447, 447, 454, 454, 483, 483, 520, 520, 543, 543, 547, 547, 579, 579, 615, 615, 649, 649, 667, 667, 699, 699, 721, 721, 771, 771], "q = (1/2, 0, 1/2)": [88, 88, 100, 100, 162, 162, 168, 168, 192, 192, 196, 196, 222, 222, 224, 224, 235, 235, 269, 269, 274, 274, 297, 297, 314, 314, 334, 334, 363, 363, 372, 372, 398, 398, 440, 440, 483, 483, 503, 503, 516, 516, 543, 543, 576, 576, 589, 589, 622, 622, 662, 662, 678, 678, 686, 686, 715, 715, 756, 756], "q = (1/2, 1/2, 1/2)": [104, 104, 127, 127, 148, 148, 150, 150, 204, 204, 210, 210, 230, 230, 231, 231, 240, 240, 256, 256, 259, 259, 284, 284, 311, 311, 332, 332, 338, 338, 385, 385, 441, 441, 442, 442, 474, 474, 494, 494, 503, 503, 544, 544, 581, 581, 600, 600, 615, 615, 625, 625, 678, 678, 684, 684, 736, 736, 740, 740], "q = (1/2, 1/2, 0)": [109, 109, 109, 109, 155, 155, 155, 155, 210, 210, 210, 210, 219, 219, 219, 219, 250, 250, 250, 250, 272, 272, 272, 272, 323, 323, 323, 323, 359, 359, 359, 359, 443, 443, 443, 443, 487, 487, 487, 487, 520, 520, 520, 520, 592, 592, 592, 592, 621, 621, 621, 621, 679, 679, 679, 679, 739, 739, 739, 739]}, "dispersion_cm-1": {"(ζ, 0, 0)": {"ζ = 0": [0, 0, 0, 85, 98, 154, 165, 168, 181, 192, 199, 199, 229, 230, 234, 243, 255, 263, 274, 276, 282, 291, 292, 304, 311, 323, 325, 329, 359, 365, 369, 394, 394, 404, 438, 456, 471, 491, 493, 519, 528, 529, 536, 541, 554, 580, 585, 588, 612, 624, 654, 655, 675, 676, 677, 699, 706, 731, 747, 783], "ζ = 1/4*": [49, 58, 93, 109, 125, 154, 166, 167, 168, 174, 186, 198, 225, 232, 239, 246, 253, 259, 261, 276, 277, 281, 283, 295, 298, 326, 334, 347, 356, 370, 374, 379, 395, 404, 436, 448, 472, 485, 489, 513, 516, 534, 538, 545, 562, 579, 582, 599, 613, 624, 656, 659, 677, 678, 679, 697, 704, 736, 738, 773], "ζ = 1/2": [81, 81, 108, 108, 154, 154, 166, 166, 182, 182, 190, 190, 216, 216, 248, 248, 250, 250, 255, 255, 270, 270, 283, 283, 317, 317, 353, 353, 359, 359, 373, 373, 397, 397, 434, 434, 482, 482, 492, 492, 521, 521, 544, 544, 574, 574, 601, 601, 612, 612, 661, 661, 682, 682, 688, 688, 716, 716, 752, 752]}, "(0, ζ, 0)": {"ζ = 0": [0, 0, 0, 85, 104, 154, 158, 181, 184, 192, 199, 199, 229, 234, 243, 248, 255, 261, 263, 274, 282, 292, 301, 304, 311, 320, 323, 329, 359, 365, 369, 394, 394, 404, 434, 438, 456, 471, 496, 519, 528, 529, 531, 541, 554, 566, 585, 606, 612, 624, 649, 654, 655, 675, 676, 699, 706, 731, 778, 783], "ζ = 1/4*": [51, 63, 77, 106, 111, 145, 153, 178, 189, 190, 200, 208, 214, 227, 240, 245, 253, 257, 270, 272, 277, 294, 300, 301, 317, 320, 327, 342, 353, 357, 358, 385, 406, 420, 435, 438, 466, 475, 497, 499, 503, 533, 533, 542, 549, 561, 579, 601, 612, 622, 632, 653, 663, 672, 696, 700, 708, 728, 776, 776], "ζ = 1/2": [87, 87, 113, 113, 118, 118, 164, 164, 198, 198, 200, 200, 220, 220, 243, 243, 253, 253, 257, 257, 296, 296, 303, 303, 314, 314, 339, 339, 348, 348, 366, 366, 433, 433, 447, 447, 454, 454, 483, 483, 520, 520, 543, 543, 547, 547, 579, 579, 615, 615, 649, 649, 667, 667, 699, 699, 721, 721, 771, 771]}, "(0, 0, ζ)": {"ζ = 0": [0, 0, 0, 85, 98, 154, 158, 168, 181, 192, 199, 199, 229, 230, 234, 243, 255, 261, 274, 276, 282, 292, 301, 304, 306, 311, 329, 359, 360, 369, 394, 394, 400, 404, 434, 438, 456, 471, 491, 519, 528, 531, 541, 554, 566, 579, 585, 588, 606, 624, 654, 655, 672, 675, 676, 677, 699, 706, 783, 792], "ζ = 1/4*": [37, 38, 63, 86, 93, 157, 161, 164, 167, 186, 196, 213, 218, 229, 235, 252, 254, 254, 270, 282, 286, 287, 302, 305, 308, 310, 333, 352, 361, 370, 391, 391, 401, 403, 441, 441, 453, 465, 500, 521, 526, 529, 543, 552, 567, 581, 585, 590, 602, 615, 659, 660, 672, 674, 674, 674, 701, 705, 784, 791], "ζ = 1/2": [69, 69, 73, 73, 120, 120, 162, 162, 184, 184, 194, 194, 233, 233, 235, 235, 252, 252, 274, 274, 297, 297, 299, 299, 308, 308, 341, 341, 366, 366, 389, 389, 402, 402, 447, 447, 454, 454, 515, 515, 525, 525, 548, 548, 573, 573, 596, 596, 599, 599, 666, 666, 668, 668, 674, 674, 704, 704, 788, 788]}}, "density_of_states": {"bin_width_cm-1": 40, "percent_of_modes": [0, 1, 5, 4, 7, 8, 9, 7, 7, 5, 4, 5, 6, 5, 6, 4, 6, 5, 3, 2]}, "mean_frequency_cm-1": 399, "mean_frequency_by_element_cm-1": {"Li": 340, "Sb": 241, "O": 471}, "debye_temperature_of_the_mean_frequency_K": 764, "widest_gap_cm-1": 0, "zero_point_energy_meV_per_atom": 74.1, "vibrational_free_energy_meV_per_atom": {"50 K": 74, "100 K": 73, "200 K": 66, "298 K": 53, "600 K": -23, "1000 K": -178}, "vibrational_entropy_J_per_K_mol_atoms": {"50 K": 0.7, "100 K": 3.3, "200 K": 10.0, "298 K": 16.4, "600 K": 31.0, "1000 K": 43.0}, "isochoric_heat_capacity_J_per_K_mol_atoms": {"50 K": 1.8, "100 K": 6.2, "200 K": 13.7, "298 K": 18.1, "600 K": 22.8, "1000 K": 24.1}, "isochoric_specific_heat_at_298_K_J_per_g_K": 0.513, "mean_on_site_force_constant_N_per_m": {"Li": 54, "Sb": 599, "O": 242}, "rms_displacement_along_one_axis_at_298_K_Å": {"Li": 0.127, "Sb": 0.058, "O": 0.078}, "rms_displacement_along_one_axis_at_0_K_Å": {"Li": 0.091, "Sb": 0.029, "O": 0.054}, "rms_displacement_by_axis_at_298_K_Å": {"Li": {"a": 0.139, "b": 0.109, "c": 0.13}, "Sb": {"a": 0.052, "b": 0.065, "c": 0.055}, "O": {"a": 0.072, "b": 0.083, "c": 0.08}}}, "structure": {"cell": {"a": 5.197, "b": 4.892, "c": 8.522}, "sites": [["Li", "4c", 0.25, 0, 0.1919], ["Sb", "4c", 0.25, 0, 0.5948], ["O", "4d", 0.5915, 0.25, 0.25], ["O", "8e", 0.0752, 0.2071, 0.4192]], "relaxed_in": "r²SCAN", "starting_structure": "a measured one from the Crystallography Open Database"}, "ground_state": {"method": "r²SCAN", "program": "dft", "energy_above_hull_meV_per_atom": 0, "magnetic_order": "none"}, "notes_on_the_results": {"notes": ["The zone's boundary is listed only where a wave doubles the cell. The softest mode there has 68% of its kinetic energy on Sb and 31% on O. O moves furthest.", "The spectrum has no gap wider than 6 cm⁻¹."]}, "run_times": {"this_property": ["r²SCAN single point (20 atoms, 96 k-points): 19 s on 4 vCPUs (AMD EPYC).", "r²SCAN single point, 75 runs: from 9 s (20 atoms, 96 k-points) to 31 s (40 atoms, 48 k-points) on 16 vCPUs, summing to 25 min.", "r²SCAN DFPT permittivity and Born charges with their ground state (20 atoms, 48 k-points, further k-points of its own for the field's response): 13 s on 16 vCPUs (AMD EPYC).", "phonopy, phonon spectrum and thermal properties from given force constants (20 atoms): 4 s on 4 vCPUs (AMD EPYC).", "phonopy, phonon density of states from given force constants (20 atoms): 2 s on 4 vCPUs (AMD EPYC).", "phonopy, phonon dispersion from given force constants (20 atoms): 2 s on 4 vCPUs (AMD EPYC).", "Together these used 6.8 vCPU-hours."]}}